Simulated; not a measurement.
{"formula": "YIrSi3", "space_group": "I4mm", "property": "Seebeck coefficient against doping and temperature", "of": {"carriers": "holes"}, "method": {"name": "Boltzmann equation at a constant relaxation time, on HSE06's bands with spin–orbit coupling, as our own script fitted them to its levels and r²SCAN's", "program": "The DFT code and BoltzTraP2 26.3.1", "known_error": "In our tests on five undoped semimetals at 300 K, it had the wrong sign in two, and missed the measured coefficients by 8 to 79 μV/K, while it gave another, Fe₂VAl, a false gap of about 1 eV. In later tests with the DFT code on ScAs and WSi₂, whose bands overlap by over 1 eV, it had the right signs, and missed their small coefficients by up to 7 μV/K. Our only test on a doped crystal whose bands overlap by over 0.1 eV in r²SCAN was Cu₃SbSe₄, which is really a semiconductor, and there it missed measured coefficients by up to 370 μV/K."}, "notes": ["Each mass is that of one parabolic band with as many holes and the same conductivity or Seebeck coefficient. Those are of the holes alone, and count the undoped crystal's own among them.", "The values without an axis are for grains of all orientations side by side.", "While one sign of carrier conducts, the coefficient depends on how the relaxation time changes with energy, and not on its length. The second set of values has scattering in proportion to the density of states, which in doped crystals missed measurements by more, nearly always falling short, and sometimes had the wrong sign. Among undoped semimetals it had the measured sign in CoSi, NbP, NbAs, TaAs and ScAs, but on r²SCAN's bands not in Fe₂VAl.", "Doping only moves the Fermi level in the static crystal's bands, which is crude at 10²¹ per cm³. Phonon drag and polarons are left out, and whether the crystal can be so doped or so heated isn't calculated."], "caution": "Some of these results are doubtful; see the notes after them.", "structure": {"cell": {"a": 4.173, "c": 9.785}, "sites": [["Y", "2a", 0, 0, 0], ["Ir", "2a", 0, 0, 0.3452], ["Si", "2a", 0, 0, 0.5826], ["Si", "4b", 0, 0.5, 0.2329]], "relaxed_in": "r²SCAN", "starting_structure": "a calculated one from the Materials Project"}, "values": {"net_doping_per_cm3": [1e+18, 1e+19, 1e+20, 1e+21], "seebeck_coefficient_microvolt_per_K": {"300 K": [1, 1, 1, 0], "600 K": [1, 1, 1, 1], "900 K": [2, 2, 2, 2]}, "seebeck_coefficient_with_scattering_by_density_of_states_microvolt_per_K": {"300 K": [6, 6, 6, 1], "600 K": [8, 8, 7, 3], "900 K": [9, 9, 9, 4]}, "seebeck_coefficient_by_axis_microvolt_per_K": {"a": {"300 K": [0, 0, 0, 0], "600 K": [0, 0, 0, 0], "900 K": [-1, -1, 0, 0]}, "c": {"300 K": [2, 2, 2, 1], "600 K": [4, 4, 4, 3], "900 K": [7, 7, 6, 5]}}, "conductivity_over_relaxation_time_1e18_per_ohm_m_s": {"300 K": [370, 370, 380, 380], "600 K": [370, 370, 370, 380], "900 K": [370, 370, 370, 380]}, "conductivity_over_relaxation_time_by_axis_1e18_per_ohm_m_s": {"a": {"300 K": [370, 370, 370, 370], "600 K": [370, 370, 370, 370], "900 K": [370, 370, 370, 370]}, "c": {"300 K": [390, 390, 390, 390], "600 K": [380, 380, 390, 390], "900 K": [380, 380, 380, 390]}}, "undoped_seebeck_coefficient_microvolt_per_K": {"300 K": 1, "600 K": 1, "900 K": 2}, "undoped_seebeck_coefficient_with_scattering_by_density_of_states_microvolt_per_K": {"300 K": 6, "600 K": 8, "900 K": 9}, "undoped_seebeck_coefficient_by_axis_microvolt_per_K": {"a": {"300 K": 0, "600 K": 0, "900 K": -1}, "c": {"300 K": 2, "600 K": 4, "900 K": 7}}, "undoped_conductivity_over_relaxation_time_1e18_per_ohm_m_s": {"300 K": 370, "600 K": 370, "900 K": 370}, "undoped_conductivity_over_relaxation_time_by_axis_1e18_per_ohm_m_s": {"a": {"300 K": 370, "600 K": 370, "900 K": 370}, "c": {"300 K": 390, "600 K": 380, "900 K": 380}}, "undoped_carriers_of_each_sign_per_cm3": {"300 K": 3.3e+21, "600 K": 3.3e+21, "900 K": 3.3e+21}, "fermi_level_below_the_valence_band_top_eV": {"300 K": [0.87, 0.87, 0.88, 0.95], "600 K": [0.87, 0.87, 0.88, 0.95], "900 K": [0.87, 0.87, 0.88, 0.96]}, "conductivity_mass_in_electron_masses": {"300 K": [0.55, 0.55, 0.55, 0.55], "600 K": [0.55, 0.55, 0.55, 0.55], "900 K": [0.56, 0.56, 0.56, 0.56]}, "seebeck_mass_in_electron_masses": {"300 K": [0.85, 0.85, 0.83, 0.73], "600 K": [0.84, 0.84, 0.83, 0.76], "900 K": [0.84, 0.84, 0.83, 0.77]}, "highest_power_factor_over_relaxation_time_1e10_W_per_m_K2_s": {"300 K": 0.026, "600 K": 0.076, "900 K": 0.14}, "doping_at_that_power_factor_per_cm3": {"300 K": 1e+17, "600 K": 1e+17, "900 K": 1e+17}, "seebeck_coefficient_at_that_power_factor_microvolt_per_K": {"300 K": 1, "600 K": 1, "900 K": 2}, "overlap_of_these_bands_eV": 2.2}, "ground_state": {"method": "r²SCAN", "program": "dft", "energy_above_hull_meV_per_atom": 5, "magnetic_order": "none"}, "notes_on_the_results": {"notes": ["The bands are r²SCAN's, corrected by a fit to HSE06's own levels at 80 k-points. Near the edges the fit misses a point that is left out of it by about 11 meV, on average.", "The bands have an overlap of 2.20 eV, against an overlap of 1.91 eV in r²SCAN with spin–orbit coupling. A narrow gap or an overlap can change much with the method, and these results with it.", "Within 0.3 eV of their top, the valence bands have maxima at a point near k = (0.04, 0.03, 0.99) (one valley, with one spin) and at a point near k = (0.26, 0, 0.99) (4 valleys, with one spin, 0.25 eV lower). Here k is in the reciprocal axes of the conventional cell. Near the valence band's top the fit misses one of HSE06's own levels by 45 meV, so a valley there may be only the fit's, and the holes' masses and coefficients may be well off. Valleys with a barrier of under 15 meV between them count as one. Where the coupling parts the spins, a valley that is named for a point may lie beside it.", "BoltzTraP2 interpolated the bands from 827 k-points that symmetry leaves distinct, and misses further points in and around the overlap by about 8 meV.", "If the real crystal has a gap, even HSE06 may leave it too narrow or closed, since the structure was relaxed without one, which can move the bonds that set it.", "The undoped crystal's own electrons and holes change the coefficient by 10 μV/K or more up to 10²¹ per cm³ at 300 K, up to 10²¹ at 600 K and up to 10²¹ at 900 K, and the second set's often at heavier doping and lower temperature too. Those values hang on the overlap, and on giving electrons and holes the same relaxation time.", "The undoped values hang on the overlap, and the coefficient above all on the assumption that electrons and holes have the same relaxation time.", "The highest power factor is sought among the dopings of 10¹⁷ to 10²¹ per cm³ that give the coefficient the carriers' own sign, and leave the Fermi level within 0.5 eV of the overlap. At 300, 600 and 900 K it is still rising at one of those limits. At 300, 600 and 900 K its coefficient is under 100 μV/K in size, so the carriers' own conduction of heat would leave a poor thermoelectric."]}, "run_times": {"this_property": ["r²SCAN+SOC single point with band energies, 7 runs (5 atoms, 600 k-points): from 10 s (bands at 37 k-points) to 22 s (bands at 258 k-points) on 16 vCPUs, summing to 1.7 min.", "r²SCAN+SOC single point with band energies (5 atoms, 600 k-points, bands at 12 k-points): 22 s on 4 vCPUs (AMD EPYC).", "Gaussian-process model of a hybrid's correction to the bands, 4 runs: 2 s each on 4 vCPUs, summing to 8 s.", "HSE06+SOC single point with band energies, 3 runs (5 atoms, 75 k-points, light settings): from 3.7 min (bands at 20 k-points) to 4.6 min (bands at 28 k-points) on 16 vCPUs (AMD EPYC), summing to 12 min.", "BoltzTraP2, band interpolation and Boltzmann transport (5 atoms, 12 bands, 827 irreducible k-points): 49 s on 4 vCPUs (AMD EPYC).", "BoltzTraP2, band interpolation and search for valleys (5 atoms, 12 bands, 827 irreducible k-points): 41 s on 4 vCPUs (AMD EPYC).", "Together these used 3.8 vCPU-hours."]}}